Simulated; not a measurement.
{"formula": "HoZnSn2", "space_group": "P4/nmm", "property": "relaxed structure and formation energy", "method": {"name": "r²SCAN", "program": "our DFT code", "known_error": "On compounds of trivalent lanthanides with 4f in the core in our tests, it missed measured volumes by 1.5% and five formation enthalpies by 0.1 eV per atom on average. Its competing phases and elements may have used one too. Put on one zero, their energies agreed within 0.13 meV per atom in nine of ten, but about one magnetic run in fifty ended in another state."}, "notes": ["A learned potential took the relaxation's first steps, and DFT finished it. No distortion of lower symmetry was looked for, except any that an order of spins or orbitals brings, so the crystal may be unstable against one.", "The values with spin–orbit coupling rest on a further run, with no atom moved. All the others leave it out. The coupling's change in the states at the Fermi level is from a coarse mesh of k-points, which in our tests left it up to 0.06 per eV per atom off.", "The hull is built from a list of measured and predicted phases of these elements, in the same method. Most of those were relaxed by a learned potential and then loosely by DFT, which in a few left the potential's cell as it was.", "The states at the Fermi level are averaged over about 0.1 eV.", "A label such as Sn1 counts that element's sites, in the structure's order.", "Our list of phases has no other structure of this formula, so none was compared.", "Ho is calculated as trivalent, with its 4f electrons held in the core, so their moment and levels are left out. Its PAW file is pslibrary's, regenerated with an added f projector that was set by agreement with VASP.", "Holding 4f in the core leaves false steps in formation energy from one lanthanide to the next. The energy above the hull mostly cancels these steps. r²SCAN puts grey tin, the reference for Sn, about 0.1 eV per atom too far below white tin, the metal (against the real difference in Mehl et al., arXiv:2010.07168). So a metal's formation energy can be about 0.1 eV too high for each Sn atom, as our fit to measured intermetallics also finds, with a wide scatter. That changes its energy above the hull only where elemental Sn is a competing phase. A frozen 4f shell overstates the lanthanides' contraction. In our r²SCAN tests against measured cells, insulators' volumes were typically 2% too large with Pr or Nd and 1 to 2% too small with Dy to Tm, against 0.5% too large with Y, La or Lu.", "Its values with spin–orbit coupling are our DFT code's without it, plus the changes that VASP finds in r²SCAN, since our DFT code can't add it with our PAW files that hold 4f electrons in the core."], "structure": {"origin_choice": 2, "cell": {"a": 4.317, "c": 9.805}, "sites": [["Ho", "2c", 0.25, 0.25, 0.2493], ["Zn", "2a", 0.75, 0.25, 0], ["Sn", "2b", 0.75, 0.25, 0.5], ["Sn", "2c", 0.25, 0.25, 0.8202]], "relaxed_in": "r²SCAN", "before_relaxation": {"source": "a calculated one from the Materials Project", "space_group": "P4/nmm", "origin_choice": 2, "cell": {"a": 4.362, "c": 9.842}, "sites": [["Ho", "2c", 0.25, 0.25, 0.2499], ["Zn", "2a", 0.75, 0.25, 0], ["Sn", "2b", 0.75, 0.25, 0.5], ["Sn", "2c", 0.25, 0.25, 0.8113]]}}, "values": {"formation_energy_eV_per_atom": -0.47, "energy_above_hull_meV_per_atom": 29, "band_gap_eV": 0.0, "states_at_fermi_level_per_eV_per_atom": 0.38, "unenhanced_sommerfeld_coefficient_mJ_per_K2_per_mol_of_atoms": 0.9, "density_g_per_cm3": 8.5, "volume_Å3_per_atom": 22.84, "magnetic_order_without_4f_moments": "none", "formation_energy_with_spin_orbit_eV_per_atom": -0.47, "band_gap_with_spin_orbit_eV": 0.0, "states_at_fermi_level_with_spin_orbit_per_eV_per_atom": 0.39, "dimensions_of_bonding": 3, "is_polar": false, "nearest_neighbours_Å": {"Zn–Sn": 2.79, "Sn–Sn": 3.05, "Ho–Sn": 3.13}, "neighbours": {"Ho": "8 Sn (4 at 3.13 and 4 at 3.27 Å) and 4 Zn at 3.26 Å [distorted cuboctahedron]", "Zn": "4 Sn at 2.79 Å, 4 Zn at 3.05 Å and 4 Ho at 3.26 Å", "Sn1": "4 Sn at 3.05 Å and 4 Ho at 3.27 Å", "Sn2": "4 Zn at 2.79 Å and 4 Ho at 3.13 Å"}, "lowest_mixture_of_other_formulas": [{"formula": "HoZnSn", "space_group": "P6_3/mmc", "share_of_atoms": 0.75, "formation_energy_eV_per_atom": -0.666, "structure_is_from": "the Materials Project"}, {"formula": "Sn", "share_of_atoms": 0.25}], "energy_above_that_mixture_meV_per_atom": 29}, "notes_on_the_results": {"notes": ["The formation energy is relative to hcp Ho (taken without spin, though weak 5d moments would lower it by about 20 meV per atom), hcp Zn and grey Sn.", "The relaxed crystal is itself among the listed phases, one from the Materials Project, and the Materials Project or the COD lists a sample in its space group.", "No lower state came from starting with parallel spins."]}, "run_times": {"relaxation_and_ground_state": ["The learned potential PET-OMat, first guess at the structure, which DFT may not use (8 atoms): 15 s on 4 vCPUs (Intel Xeon).", "Our DFT code, r²SCAN single point, 5 runs (8 atoms): from 10 s (192 k-points, spin-polarised, light settings) to 20 s (486 k-points) on 4 vCPUs (AMD EPYC), summing to 71 s.", "Our DFT code, r²SCAN relaxation (8 atoms, 196 k-points, 5 steps): 19 s on 4 vCPUs (AMD EPYC).", "Our DFT code, r²SCAN relaxation (8 atoms, 486 k-points, 4 steps): 12 s on 16 vCPUs (AMD EPYC).", "Our DFT code, r²SCAN single point with band energies (8 atoms, 256 k-points, bands at 126 k-points): 18 s on 4 vCPUs (AMD EPYC)."]}}